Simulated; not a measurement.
{"formula": "MgCu2In", "space_group": "P6_3/mmc", "property": "optical response and colour of a metal", "method": {"name": "r²SCAN", "program": "dft", "known_error": "In our tests on 21 metals, its reflectance near 633 nm missed the measured one by 4 percentage points in the median, but by 19 to 28 in copper, TiN and AuAl₂, and in an earlier test by 38 in VN."}, "notes": ["The spectrum is that of independent particles, without local fields or spin–orbit coupling. The free electrons' damping isn't calculated, but taken as 0.1 eV. The transitions between bands are smeared by 0.1 eV, and their lifetimes, which would smooth peaks and dips, are left out.", "A reflectance is a flat surface's at normal incidence, and the colour is that of its mirror reflection in daylight. They and ε are means over polarisations. The film is free-standing and has that mean ε, and the sunlight is AM1.5G. The sphere is far smaller than the wavelength, and a value for a range is a mean over photon energy. The dip is the lowest clear local minimum from 390 to 750 nm, and its place is only rough.", "r²SCAN puts the filled d bands of Cu too high, so any transitions from them begin too low, in a true metal by some tenths of an eV.", "The lowest plasmon is taken as the first energy at which ε₁ rises through zero with an ε₂ under 2, or under 5 if that zero is sharp. The strongest peak of energy loss can lie far higher. Over 8 eV ε₁ often grazes zero, so the plasmon can be many eV wide, and another zero could have counted. Its energy hasn't been tested against measurement."], "caution": "The crystal's structure or ground state is in some doubt; see the notes after the results.", "structure": {"cell": {"a": 4.372, "c": 7.965}, "sites": [["Mg", "2c", "1/3", "2/3", 0.25], ["Cu", "4f", "1/3", "2/3", 0.5924], ["In", "2a", 0, 0, 0]], "relaxed_in": "r²SCAN", "starting_structure": "a calculated one from the Alexandria database"}, "values": {"unscreened_plasma_energy_of_free_electrons_eV": 7.12, "least_unscreened_plasma_energy_over_polarisations_eV": 5.67, "polarisation_of_plasmon_and_onset": "across c", "lowest_plasmon_eV": 12.59, "interband_onset_eV": null, "reflectance_percent": {"450 nm": 54, "550 nm": 72, "633 nm": 66, "650 nm": 64}, "permittivity_at_633_nm": {"ε1": -11, "ε2": 30}, "dip_in_reflectance": {"wavelength_nm": 460, "reflectance_percent": 52}, "interband_ε2": {"0.5 eV": 41, "0.75 eV": 15, "1 eV": 12, "1.25 eV": 11, "1.5 eV": 15, "2 eV": 29, "3 eV": 16, "5 eV": 3.9}, "plasmonic_quality_−ε1/ε2_at_633_nm": 0.36, "colour_CIELAB": {"L*": 87, "a*": -6, "b*": 12, "C*": 13}, "sunlight_absorbed_by_an_opaque_piece_percent": 29, "daylight_through_a_10_nm_film_percent": 20, "width_of_hyperbolic_range_eV": 0.0, "absorption_of_a_small_sphere_in_water_um2_per_um3": {"400 to 700 nm": 15, "700 to 1350 nm": 4.6}, "mean_interband_ε2_from_800_to_2500_nm": 16}, "ground_state": {"method": "r²SCAN", "program": "dft", "energy_above_hull_meV_per_atom": 21, "magnetic_order": "none"}, "notes_on_the_results": {"notes": ["The free electrons' plasma energy is 7.12 eV (7.7 across c and 5.7 along c). The plasmon is given for light polarised across c, where the crystal conducts best. That polarisation's ε₁ first rises through zero at 2.69 eV, but with an ε₂ of 11 that is too damped to count as a plasmon. The lowest zero that is sharp, or has little loss, is the plasmon at 12.59 eV.", "Up to 8 eV, the mean ε₂ of the transitions between bands has local peaks of 30 at 1.9 eV and 16 at 2.9 eV. For light polarised across c, the ε₂ of the transitions between bands is already over 1 at 0.3 eV, the lowest energy that is looked at, so no onset is given. A clear window, in which it stays under 1 just above the plasmon, is looked for only where the plasmon lies under 5 eV.", "At 633 nm, depending on the polarisation, it reflects 62% across c and 72% along c, a contrast of 10 points.", "Between 0.5 and 5 eV, a small sphere of it in water absorbs with its most prominent peak at 2.60 eV, where its cross-section for each volume is 26 μm² per μm³ and ε is −3.6 + 8.7i for the polarisation that absorbs most. By 5 eV that cross-section has risen further, to 133. The sphere's plasmon needs ε₁ near −3.5 and a small ε₂.", "From 1.08 eV to 1.79 eV, ε₁ is negative for one polarisation and positive for another, and that is the widest of several such stretches. But to count as hyperbolic it has to be larger in size than ε₂ in both, and no such range is 0.05 eV wide. Within that stretch it comes nearest at 1.48 eV, where ε is −15 + 12i across c and 21 + 24i along c.", "The remaining notes are on the crystal's structure and ground state.", "Learned potentials relaxed some other structures of this formula and put them higher, and DFT didn't calculate them, so one may still be lower."]}, "run_times": {"this_property": ["r²SCAN single point with independent-particle optics (8 atoms, 600 k-points, 103 bands, k·p interpolation between the k-points): 63 s on 4 vCPUs (AMD EPYC)."]}}